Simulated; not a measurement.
{"defect": "Ga in place of Hf", "place": "5.8 Å into the amorphous HfO₂ from interface 2, amorphous InGa₃Zn₂O₈ over amorphous HfO₂", "stack": "amorphous HfO₂ on amorphous InGa₃Zn₂O₈", "series": ["Ga on the Hf site of amorphous HfO₂ in a stack of amorphous HfO₂ on amorphous InGa₃Zn₂O₈, by its depth at interface 2, amorphous InGa₃Zn₂O₈ over amorphous HfO₂"], "model": "The clean cell has 260 atoms and is 11.0 × 11.0 Å in the plane. It repeats 14 Å of amorphous InGa₃Zn₂O₈ and 12 Å of amorphous HfO₂, with no vacuum. The periodic stack has 14 Å of amorphous InGa₃Zn₂O₈ and 12 Å of amorphous HfO₂, with two abrupt interfaces and no hydrogen. Both glasses were melted and quenched together, with walls to keep their cations from mixing, on the learned potential NEP89, and then annealed on the learned potential PET-MAD, while a restraint kept the layers from polarising along the normal. This one was chosen from 8 that r²SCAN relaxed, by their energies, gaps, built-in fields and odd coordinations. It was quenched as InGaZnO₄, and Ga then replaced half of the In, evenly in depth and on the sites with fewer neighbours. r²SCAN aged it by keeping whichever of 601 local disturbances lowered it, and relaxed its atoms and its period at a fixed area. The glass rearranged on that replacement, with atoms moving by up to 2.3 Å, so a site may have other neighbours than in the InGaZnO₄ stack. It is one model of many possible local structures.", "method": "Plane-wave PAW DFT in our DFT code, with waves that fade out about a cutoff of 510 eV and end at 561, the one k-point (¼, ¼, ¼) and 0.01 eV of Gaussian smearing. The meta-GGA r²SCAN and the screened hybrid HSE06 each relaxed all the atoms, at a fixed lattice. The learned potential PET-MAD, which knows no charge, relaxed 44 starts near this site and proposed 17 forms. Rough neutral single points, and then the relaxed states' orbitals, suggested which charges could be stable with the Fermi level between about -0.1 and 4.5 eV on HSE06's scale below. No charge past ±4 was tried, nor past ±2 in a cell that differs from the clean one only by an O atom or an added H. r²SCAN relaxed the likeliest forms, and some that were built by rule, with the charge +1, 0 or −1. In each charge that it held, it also relaxed any new form among the lowest two that another learned potential found from those forms and 32 or more distortions. That search had two rounds, whose starts and forms are counted together, repeats included. The second had more and other distortions, and handed up to twice as many forms to r²SCAN. HSE06 relaxed the lowest of them and further starts, with the charge +1, 0 or −1. Each charge's lowest state was then solved again, in every functional, with a free spin and a search for lower electronic states. A charge counts only if it stays at the defect. Its periodic images are removed by this study's own solution of Komsa and Pasquarello's model, with a Gaussian charge and a fitted dipole between layers of calculated permittivity, lined up at the far atoms. As a check, HSE06 relaxed each state again in a cell of twice the area, without that search. A layer's band edges are calculated apart, in the same functional on a k-mesh, and lined up by the potential at its inner atoms. They are the bulk material's, and lack a thin layer's confinement, though a monolayer's are those of the lone sheet. A crystal's have r²SCAN's shift from spin–orbit coupling, which nothing else has, and a glass's lie in the tails of its bands. No energy has vibrations or temperature.", "known_errors": "Against 10 measured levels of dangling bonds at Si and SiC under SiO₂, HSE06 was 0.58 eV off on average (28% of the gap). That failed our check, as it did no better between like cases than predicting no change. On Si its +1/0 levels were on average 0.31 eV too low (28%), and its 0/−1 levels 0.13 eV too high (12%). On SiC those of a C adatom over a second-layer C, which may not be the measured centre, were 2.01 eV too high (62%). Against 46 measured levels of main-group defects in bulk crystals, placed in the middle of such stacks' channels, HSE06 gave a value for 43, and was 0.13 eV off on average (7% of the gap). That missed our marks, but beat predicting no change between like cases. Against 24 measured levels of transition metals placed likewise, HSE06 was 0.18 eV off on average (13% of the gap). That passed our check. Against 9 measured levels in insulators, which are less surely assigned, HSE06 gave a value for 7, and was 0.54 eV off on average (8% of the insulator's calculated gap), mostly too low. That missed our marks, but beat predicting no change between like cases. Against 36 measured valence offsets at insulators, HSE06 was 0.73 eV off on average (36% of their size), mostly too low. That missed our marks, but beat predicting no change between like cases. HSE06's isotropic hyperfine couplings were a median of 22% from 9 measured ones. That missed our marks, but beat predicting no change between like cases. A 4×4 k-mesh moved r²SCAN's formation energies of seven defects by up to 0.03 eV (about 1%) in a stack on Si that is 12 Å wide, and a Si vacancy's by 0.18 eV (about 5%) in one of 11 Å. The search for forms had one round unless the method says two, and it can miss a lower one, above all in a glass. After one round, a harder search put some charge over 0.1 eV lower in r²SCAN in 18 of 70 random defects, by 0.55 eV on average (19% of those formation energies) and up to 1.3. After two, a third round did so in 8 of 50 others, by 0.47 eV on average (23% of those formation energies) and up to 1.0. A state with fewer than two unpaired electrons had our DFT code's light search for lower electronic states, and its standard one lowered none of 180 such states. In 139 defects, VASP's r²SCAN levels on the same structures differed by 0.02 eV on average (0.8% of the first layer's HSE06 gap).", "notes": ["In HSE06's charge −1 the stack has rebonded well beyond the defect, and an atom over 5 Å away has moved by over 1 Å. Its energy and levels include that rearrangement.", "In HSE06's charge +1 the stack's own anions have bonded to each other (O184–O202), which takes two holes. A level that makes such a bond may be the stack's own, and the search reaches it beside only some defects.", "The defect may have further levels in its own layer's wider gap, since a charge whose orbital lies in the bands of amorphous InGa₃Zn₂O₈ can't be kept on it here.", "A level within about 1 eV of an edge of amorphous HfO₂ may be that of a carrier which the glass traps by itself, beside the defect.", "In HSE06 the valence band of amorphous HfO₂ reaches into the gap of amorphous InGa₃Zn₂O₈, to 0.11 eV, so a level or a Fermi level under that lies in that band."], "conventions": "Edges, levels and orbitals count from each functional's own valence edge of amorphous InGa₃Zn₂O₈, where that layer comes nearest to the defect. A formation energy has the Fermi level there, and exchanges atoms with α-Ga and hcp Hf. A solid element has its r²SCAN structure, a dense k-mesh, and no spin unless it's Cr, Mn, Fe, Co or Ni. A hybrid's energy for a metal is a doubtful zero, as the program often warned there of an unstable state, and its search lowered Co and Ni by 0.1 to 0.3 eV an atom. Atoms keep their numbers in the clean stack. The near atoms' places count from the defect's centre, with z across the layers. Each is at its periodic image nearest that, so a bond may cross the cell's edge. An IAO charge is an atom's charge in our DFT code's intrinsic atomic orbitals. A distortion includes any shift of whole layers against each other, which so small a cell can exaggerate.", "the_site_in_the_clean_stack_in_HSE06": {"atoms": [{"atom": "Hf153", "bonds_angstrom": ["O 2.036", "O 2.075", "O 2.135", "O 2.142", "O 2.169", "O 2.219", "O 2.230"], "iao_charge": 1.58}]}, "band_edges_eV": {"HSE06": {"amorphous InGa₃Zn₂O₈": {"valence": 0.0, "conduction": 2.86}, "amorphous HfO₂": {"valence": 0.11, "conduction": 5.66}}, "HISS": {"amorphous InGa₃Zn₂O₈": {"valence": 0.0, "conduction": 3.81}, "amorphous HfO₂": {"valence": 0.16, "conduction": 6.51}}, "TASK": {"amorphous InGa₃Zn₂O₈": {"valence": 0.0, "conduction": 2.71}, "amorphous HfO₂": {"valence": -0.04, "conduction": 5.28}}, "r²SCAN": {"amorphous InGa₃Zn₂O₈": {"valence": 0.0, "conduction": 1.71}, "amorphous HfO₂": {"valence": -0.02, "conduction": 4.42}}}, "lowest held charges as the Fermi level rises through the gap of amorphous InGa₃Zn₂O₈": {"HSE06": ["+1", "−1"], "HISS": ["+1", "−1"], "TASK": ["+1", "−1"], "r²SCAN": ["+1", "−1"]}, "charge_transition_levels": [{"charges": "+1/0", "eV": {"HSE06": 1.88, "HISS": 2.48, "TASK": 0.69, "r²SCAN": 0.74}, "against amorphous InGa₃Zn₂O₈": {"in the gap": ["HSE06", "HISS", "TASK", "r²SCAN"]}, "in_HSE06": {"both_charges_can_be_the_lowest": false, "mass_weighted_distortion_angstrom_root_u": 13.7, "note": "The two charges differ in their bonds, so the distortion and any relaxation energy include that rebonding, which may have a barrier.", "from the edges of amorphous InGa₃Zn₂O₈, eV": {"over_valence": 1.88, "under_conduction": 0.98}, "from the edges of amorphous HfO₂, eV": {"over_valence": 1.77, "under_conduction": 3.78}, "eV in a cell of twice the area": 1.77}}, {"charges": "+1/−1", "eV": {"HSE06": 1.12, "HISS": 1.59, "TASK": 0.01, "r²SCAN": 0.17}, "against amorphous InGa₃Zn₂O₈": {"in the gap": ["HSE06", "HISS", "TASK", "r²SCAN"]}, "in_HSE06": {"both_charges_can_be_the_lowest": true, "mass_weighted_distortion_angstrom_root_u": 16.9, "note": "The two charges differ in their bonds, so the distortion and any relaxation energy include that rebonding, which may have a barrier.", "from the edges of amorphous InGa₃Zn₂O₈, eV": {"over_valence": 1.12, "under_conduction": 1.74}, "from the edges of amorphous HfO₂, eV": {"over_valence": 1.01, "under_conduction": 4.54}, "eV in a cell of twice the area": 1.03}}, {"charges": "0/−1", "eV": {"HSE06": 0.36, "HISS": 0.71, "TASK": -0.66, "r²SCAN": -0.39}, "against amorphous InGa₃Zn₂O₈": {"in the gap": ["HSE06", "HISS"], "under the valence edge": ["TASK", "r²SCAN"]}, "in_HSE06": {"both_charges_can_be_the_lowest": false, "mass_weighted_distortion_angstrom_root_u": 9.5, "note": "The two charges differ in their bonds, so the distortion and any relaxation energy include that rebonding, which may have a barrier.", "note_on_the_distortion": "Its largest move is O67's, about 5 Å from the defect, and may be a rearrangement of the stack's own. The atoms within 5 Å of the defect give 3.3 Å√u.", "from the edges of amorphous InGa₃Zn₂O₈, eV": {"over_valence": 0.36, "under_conduction": 2.5}, "from the edges of amorphous HfO₂, eV": {"over_valence": 0.25, "under_conduction": 5.3}, "eV in a cell of twice the area": 0.3}}], "U = E(q+1) + E(q−1) − 2E(q), in eV, by q": {"0": {"HSE06": -1.52, "HISS": -1.76, "TASK": -1.35, "r²SCAN": -1.12}}, "charge_states": [{"charge": "+1", "formation_energy_eV": {"HSE06": 5.67, "HISS": 5.6, "r²SCAN": 6.73}, "in_HSE06": {"net_spin_moment_mu_B": 0, "atoms": [{"atom": "Ga261", "bonds_angstrom": {"O135": 1.89, "O127": 1.923, "O120": 1.945, "O248": 1.946, "O202": 2.146, "O71": 2.223}, "iao_charge": 1.04}, {"atom": "Hf141", "bonds_angstrom": {"O208": 2.058, "O135": 2.063, "O189": 2.063, "O126": 2.064, "O67": 2.172, "O94": 2.184}, "iao_charge": 1.56, "iao_charge_in_the_clean_stack": 1.54}, {"atom": "O184", "bonds_angstrom": {"O202": 1.418, "Hf145": 2.103, "Hf166": 2.264}, "bond_angles_degrees": [73.9, 99.2, 172.9], "iao_charge": -0.44, "iao_charge_in_the_clean_stack": -0.79}, {"atom": "Hf166", "bonds_angstrom": {"O92": 2.015, "O219": 2.05, "O126": 2.056, "O247": 2.065, "O184": 2.264, "O202": 2.313, "O194": 2.462}, "iao_charge": 1.55, "iao_charge_in_the_clean_stack": 1.56}, {"atom": "O221", "bonds_angstrom": {"Hf164": 1.976, "Hf167": 2.184, "Hf176": 2.19}, "bond_angles_degrees": [101.5, 107.9, 142.9], "iao_charge": -0.76, "iao_charge_in_the_clean_stack": -0.77}], "new_bonds_angstrom": {"O71–Ga261": 2.22, "O120–Ga261": 1.94, "O127–Ga261": 1.92, "O135–Ga261": 1.89, "Hf166–O184": 2.26, "O184–O202": 1.42, "O202–Ga261": 2.15, "O248–Ga261": 1.95}, "broken_bonds_angstrom": {"Hf141–O184": 3.07, "Hf166–O221": 3.19}, "largest_move_of_a_host_atom_angstrom": {"within 5 Å": 1.22, "beyond": 0.37}, "included_correction_for_periodic_images_eV": 0.01, "near_atoms_angstrom": {"Ga261": [0.13, 0.2, -0.07], "O135": [-1.01, 0.81, 1.31], "O202": [-0.44, -1.81, 0.41], "O248": [-1.16, 0.36, -1.51], "O127": [1.32, -0.78, -1.21], "O120": [0.74, 1.96, -0.65], "O71": [2.01, 0.22, 1.11], "O184": [-0.11, -1.97, 1.77], "Hf168": [-0.26, 1.99, -2.49], "Hf163": [0.71, -2.9, -1.18], "O88": [-0.93, -2.26, -2.22], "Hf154": [2.59, 2.19, 0.4], "Hf165": [3.33, -0.94, -0.18], "O200": [0.97, 2.84, 1.78], "Hf142": [-1.18, 2.85, 1.65], "Hf141": [-2.28, -0.01, 2.71], "Hf164": [-2.55, -0.93, -2.31], "O140": [3.24, 0.94, -1.17], "O126": [-2.73, -1.82, 1.83], "O221": [-3.39, -1.78, -0.73], "Hf166": [-1.69, -3.52, 1.33], "O67": [-0.73, -0.46, 4.16], "O189": [-2.17, 1.97, 3.3], "O194": [0.39, -4.44, 0.4], "Hf145": [0.26, -2.43, 3.79], "O208": [-4.09, 0.49, 1.86], "Hf176": [-4.67, -1.37, 1.0], "O92": [-2.44, -4.48, -0.27], "O219": [-0.72, -4.1, 3.04], "O94": [-3.57, -0.74, 4.32], "Hf167": [-4.06, -3.77, -1.32], "O247": [-3.13, -4.53, 2.41]}}, "change of HSE06's formation energy in a cell of twice the area, eV": 0.11, "higher_forms_without_the_electronic_search": {"r²SCAN": [{"eV_higher": 1.18, "net_spin_moment_mu_B": 0, "new_bonds_angstrom": {"Ga10–O231": 2.07, "Ga35–O186": 2.14, "Zn44–O67": 2.15, "O67–Hf155": 2.3, "O71–O127": 1.55, "O71–Ga261": 1.99, "O120–Hf177": 2.22, "O127–Ga261": 2.22, "O135–Ga261": 1.8, "Hf152–O184": 2.32, "Hf178–O242": 2.47, "O202–Ga261": 1.85, "O248–Ga261": 1.84}, "broken_bonds_angstrom": {"Zn44–O231": 2.39, "O67–Hf141": 2.86, "O67–Hf145": 4.08, "O71–Hf157": 3.33}}]}}, {"charge": "0", "formation_energy_eV": {"HSE06": 7.54, "HISS": 8.07, "r²SCAN": 7.46}, "in_HSE06": {"net_spin_moment_mu_B": 1, "atoms": [{"atom": "Ga261", "bonds_angstrom": {"O135": 1.902, "O248": 1.936, "O127": 1.954, "O202": 2.013, "O120": 2.053}, "iao_charge": 1.05}, {"atom": "O67", "bonds_angstrom": {"Zn53": 2.041, "Hf152": 2.082, "Hf141": 2.346}, "bond_angles_degrees": [90.9, 118.1, 119.5], "iao_charge": -0.68, "iao_charge_in_the_clean_stack": -0.92}, {"atom": "O184", "bonds_angstrom": {"Hf145": 2.012, "Hf141": 2.155, "Hf152": 2.336}, "bond_angles_degrees": [100.4, 116.9, 131.9], "iao_charge": -0.68, "iao_charge_in_the_clean_stack": -0.79}, {"atom": "Hf145", "bonds_angstrom": {"O219": 2.006, "O184": 2.012, "O225": 2.026, "O204": 2.071, "O258": 2.125, "O224": 2.31}, "iao_charge": 1.54, "iao_charge_in_the_clean_stack": 1.54}], "new_bonds_angstrom": {"O120–Ga261": 2.05, "O127–Ga261": 1.95, "O135–Ga261": 1.9, "Hf152–O184": 2.34, "O202–Ga261": 2.01, "O248–Ga261": 1.94}, "broken_bonds_angstrom": {"O67–Hf145": 3.54}, "largest_move_of_a_host_atom_angstrom": {"within 5 Å": 1.15, "beyond": 0.63}, "hirshfeld_spins": {"O67": 0.58, "O184": 0.3}, "hyperfine_couplings_MHz": [{"atom": "O67", "isotope": "O-17", "isotropic": -45.9, "principal_values": [-253.6, 57.1, 58.8]}, {"atom": "O184", "isotope": "O-17", "isotropic": -67.5, "principal_values": [-172.7, -15.1, -14.7]}, {"atom": "O186", "isotope": "O-17", "isotropic": -18.9, "principal_values": [-45.0, -6.1, -5.7]}, {"atom": "Hf145", "isotope": "Hf-177", "isotropic": 7.3, "principal_values": [4.7, 5.2, 11.9]}], "included_correction_for_periodic_images_eV": 0.0, "near_atoms_angstrom": {"Ga261": [0.0, 0.0, 0.0], "O135": [-1.09, 0.85, 1.3], "O248": [-1.18, 0.29, -1.5], "O127": [1.34, -0.81, -1.17], "O202": [-0.4, -1.93, 0.43], "O120": [0.7, 1.83, -0.61], "O71": [2.04, 0.14, 1.17], "Hf168": [-0.25, 1.92, -2.44], "Hf163": [0.65, -2.87, -1.1], "Hf154": [2.51, 2.11, 0.41], "O88": [-0.94, -2.31, -2.29], "O200": [0.96, 2.81, 1.78], "Hf142": [-1.18, 2.87, 1.58], "Hf165": [3.37, -0.98, -0.17], "O184": [-0.31, -0.59, 3.46], "O140": [3.26, 0.89, -1.15], "Hf164": [-2.55, -0.98, -2.32], "Hf141": [-2.26, 0.11, 2.87], "Hf145": [0.4, -2.43, 3.82], "O219": [-0.67, -3.8, 2.82], "O224": [2.05, -0.92, 4.39], "O258": [2.19, -3.24, 3.01], "O67": [-1.3, 0.45, 4.98], "Hf152": [0.77, 0.62, 5.15], "O204": [-1.26, -2.74, 5.02], "Zn53": [-2.19, -1.24, 5.69], "O225": [1.36, -3.23, 5.42]}}, "change of HSE06's formation energy in a cell of twice the area, eV": 0.0, "higher_forms_without_the_electronic_search": {"HSE06": [{"eV_higher": 0.1, "net_spin_moment_mu_B": 1, "new_bonds_angstrom": {"O120–Ga261": 2.0, "O127–Ga261": 1.91, "O135–Ga261": 1.87, "Hf166–O184": 2.39, "O202–Ga261": 2.12, "O248–Ga261": 1.92}, "broken_bonds_angstrom": {"Hf166–O221": 3.22}}], "r²SCAN": [{"eV_higher": 0.1, "net_spin_moment_mu_B": 1, "new_bonds_angstrom": {"O120–Ga261": 2.02, "O127–Ga261": 1.91, "O135–Ga261": 1.87, "Hf166–O184": 2.43, "O202–Ga261": 2.11, "O248–Ga261": 1.94}}]}}, {"charge": "−1", "formation_energy_eV": {"HSE06": 7.9, "HISS": 8.78, "r²SCAN": 7.08}, "in_HSE06": {"net_spin_moment_mu_B": 0, "atoms": [{"atom": "Ga261", "bonds_angstrom": {"O135": 1.89, "O127": 1.936, "O248": 1.947, "O202": 2.037, "O120": 2.053}, "iao_charge": 1.04}, {"atom": "Ga6", "bonds_angstrom": {"O234": 1.882, "O203": 1.888, "O118": 1.896, "O75": 1.98, "O240": 2.109}, "iao_charge": 1.07, "iao_charge_in_the_clean_stack": 1.07}, {"atom": "O93", "bonds_angstrom": {"In24": 2.121, "In37": 2.126, "In32": 2.274}, "bond_angles_degrees": [97.2, 97.9, 140.0], "iao_charge": -0.89, "iao_charge_in_the_clean_stack": -0.83}, {"atom": "Zn44", "bonds_angstrom": {"O110": 2.018, "O230": 2.03, "O186": 2.072, "O67": 2.087}, "bond_angles_degrees": [74.8, 79.4, 82.7, 86.4, 120.2, 159.4], "iao_charge": 1.53, "iao_charge_in_the_clean_stack": 1.52}, {"atom": "O231", "bonds_angstrom": {"Ga10": 2.055, "In24": 2.119, "In32": 2.18}, "bond_angles_degrees": [101.0, 102.4, 109.4], "iao_charge": -0.86, "iao_charge_in_the_clean_stack": -0.94}, {"atom": "O67", "bonds_angstrom": {"Hf152": 2.023, "Zn44": 2.087, "Zn53": 2.132, "Hf155": 2.236}, "bond_angles_degrees": [86.9, 89.9, 98.9, 108.2, 127.0, 148.2], "iao_charge": -1.0, "iao_charge_in_the_clean_stack": -0.92}, {"atom": "Hf141", "bonds_angstrom": {"O189": 2.051, "O126": 2.056, "O135": 2.059, "O208": 2.105, "O184": 2.107, "O94": 2.142}, "iao_charge": 1.54, "iao_charge_in_the_clean_stack": 1.54}, {"atom": "Hf145", "bonds_angstrom": {"O184": 2.008, "O219": 2.021, "O225": 2.034, "O204": 2.069, "O258": 2.16, "O224": 2.263}, "iao_charge": 1.53, "iao_charge_in_the_clean_stack": 1.54}], "new_bonds_angstrom": {"Ga10–O231": 2.05, "Ga35–O186": 2.08, "Zn44–O67": 2.09, "O67–Hf155": 2.24, "O120–Ga261": 2.05, "O127–Ga261": 1.94, "O135–Ga261": 1.89, "Hf152–O184": 2.3, "O202–Ga261": 2.04, "O248–Ga261": 1.95}, "broken_bonds_angstrom": {"Ga6–O93": 2.56, "Zn44–O231": 2.46, "O67–Hf141": 3.11, "O67–Hf145": 4.11}, "largest_move_of_a_host_atom_angstrom": {"within 5 Å": 1.35, "beyond": 1.35}, "included_correction_for_periodic_images_eV": -0.02, "near_atoms_angstrom": {"Ga261": [0.01, 0.01, -0.02], "O135": [-1.07, 0.86, 1.28], "O127": [1.31, -0.81, -1.2], "O248": [-1.2, 0.29, -1.52], "O202": [-0.43, -1.93, 0.41], "O120": [0.7, 1.84, -0.64], "O71": [2.0, 0.14, 1.14], "Hf168": [-0.26, 1.93, -2.45], "Hf163": [0.61, -2.88, -1.11], "Hf154": [2.5, 2.12, 0.41], "O88": [-0.97, -2.31, -2.32], "Hf165": [3.33, -0.97, -0.18], "O200": [0.96, 2.86, 1.75], "Hf142": [-1.17, 2.88, 1.63], "O140": [3.23, 0.9, -1.17], "Hf141": [-2.29, 0.06, 2.74], "Hf164": [-2.57, -0.98, -2.34], "O126": [-2.75, -1.73, 1.85], "O184": [-0.51, -0.59, 3.65], "O189": [-2.27, 2.05, 3.27], "O208": [-4.13, 0.51, 1.82], "Hf145": [0.34, -2.4, 3.88], "O219": [-0.7, -3.8, 2.86], "O258": [2.14, -3.19, 3.0], "O224": [1.98, -0.92, 4.37], "Hf152": [0.67, 0.66, 5.18], "O94": [-3.49, -0.57, 4.39], "O67": [-1.3, 0.99, 5.53], "O204": [-1.3, -2.78, 5.09], "Zn53": [-1.96, -1.03, 5.61], "Hf155": [-1.75, 3.12, 5.02], "O225": [1.36, -3.24, 5.43], "O186": [-3.6, 2.17, 6.15], "Zn44": [-2.21, 1.24, 7.39], "O110": [-2.17, -0.77, 7.54], "O230": [-1.54, 3.15, 7.17], "Ga10": [1.92, 0.18, 8.07], "In32": [0.48, 3.13, 7.71], "O231": [0.07, 1.07, 8.28], "O75": [2.63, 3.61, 7.75], "O203": [3.21, 1.17, 8.96], "In24": [-0.37, 1.29, 10.33], "O93": [0.77, 3.04, 9.97], "Ga6": [3.28, 2.98, 9.51], "O234": [5.06, 3.44, 9.13], "O240": [2.82, 5.01, 9.87], "In37": [0.69, 5.14, 10.32], "O118": [3.27, 2.65, 11.38]}}, "change of HSE06's formation energy in a cell of twice the area, eV": -0.06, "higher_forms_without_the_electronic_search": {"r²SCAN": [{"eV_higher": 0.95, "net_spin_moment_mu_B": 0, "new_bonds_angstrom": {"O71–Ga261": 1.96, "O120–Hf177": 2.22, "O127–Ga261": 2.03, "O135–Ga261": 1.89, "Hf171–O255": 2.36, "O184–Ga261": 2.1, "O202–Ga261": 1.9}, "broken_bonds_angstrom": {"O67–Hf145": 3.17}}]}}], "to_add_to_HSE06's_formation_energies_eV": {"with Hf from amorphous HfO₂ that is in equilibrium with the element O": -10.39}, "agreement_of_the_functionals": {"formation_energies_of_one_sign": "3 of 3"}, "run_times": ["r²SCAN relaxation in our DFT code, 11 runs (260 atoms): 201 to 724 s each on 16 vCPUs (AMD EPYC, AMD EPYC 9755, Intel Xeon, Intel Xeon 6975P-C).", "search of the defect's forms with the learned potential PET-MAD, 2 runs (260 atoms): 360 s each on 16 vCPUs (AMD EPYC).", "r²SCAN single point with a search for lower states in our DFT code (260 atoms): 201 s on 32 vCPUs (AMD EPYC).", "r²SCAN rough single points on the proposed forms in our DFT code, 5 runs (260 atoms): 78 to 492 s each on 16 vCPUs (AMD EPYC, AMD EPYC 9755, Intel Xeon, Intel Xeon 6975P-C).", "relaxations with a learned potential, and not DFT, 6 runs (260 atoms): 5 to 9 s each on one shared H100.", "r²SCAN relaxation in our DFT code, 7 runs (260 atoms): 14 to 23 s each on one H100.", "r²SCAN single point with a search for lower states in our DFT code, 3 runs (260 atoms): 18 to 20 s each on one H100.", "HSE06 relaxation in our DFT code (260 atoms): 405 s on 32 vCPUs (AMD EPYC).", "HSE06 single point with a search for lower states in our DFT code (260 atoms): 1,134 s on 32 vCPUs (AMD EPYC).", "HSE06 relaxation in our DFT code, 8 runs (260 to 520 atoms): 27 to 154 s each on one H100.", "HSE06 single point with a search for lower states in our DFT code, 3 runs (260 atoms): 64 to 67 s each on one H100.", "HISS single point with a search for lower states in our DFT code, 3 runs (260 atoms): 79 to 95 s each on one H100.", "HISS single point with a search for lower states in our DFT code (260 atoms): 1,857 s on 32 vCPUs (Intel Xeon).", "TASK single point with a search for lower states in our DFT code, 3 runs (260 atoms): 19 to 20 s each on one H100.", "TASK single point with a search for lower states in our DFT code (260 atoms): 219 s on 32 vCPUs (AMD EPYC).", "HSE06 relaxation in our DFT code (520 atoms): 54 s on one H200."]}